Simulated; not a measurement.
{"material": "amorphous SiO₂/largely crystalline HfO₂ with an oxide layer of 75% Mg and 25% Ge", "family": "dipole layers between amorphous silica and largely crystalline hafnia", "design": {"dopant": "Ge", "codopant": "Mg", "share": 75}, "added_cations_1e14_per_cm2": {"Ge": 1.81, "Mg": 5.44}, "method": "Learned potentials made this structure. NEP89 quenched the two films, and PET-MAD relaxed them, and then, with every mass set to 25 u, melted the middle of the stack at 5000 K, held it at 3200 K for 4.5 ps, cooled it to 1400 K in 9 ps and then to 100 K, and relaxed it. r²SCAN at 500 eV (PAW, Γ point, dipole correction) then relaxed it for up to 12 steps, towards 0.12 eV/Å. Atoms tagged 0 stayed where the potentials put them, and those tagged 2 moved as one body. The undoped stacks' and crystalline oxides' values were calculated beforehand in the DFT code, with the same PAW files. A threshold shift is the vacuum step of a blank, which is the same stack with a layer of HfO₂, less this stack's.", "check_against_measurements": "This method missed its check: for six elements, differences between mean shifts were 0.32 V off, where 0.25 was allowed and predicting no change gives 0.44. That supports a large change's direction, and not its size. The other quantities are unchecked. No measured shift was compared for Ge.", "limits": "There is no silicon channel, gate metal or fixed charge, and the layer was put at the interface by hand. The potentials have no explicit long-range electrostatics. PET-MAD's energies favour large dipoles more than r²SCAN's do, so it probably exaggerates differences between layers. The slab's free faces can set its gap. The melt's height is fixed by an assumed volume for each oxide, which the added thickness mostly repeats.", "note": "This is one small glass. Its step scatters from glass to glass by 0.6 to 1.2 V, depending on the layer, so only the mean of many is a prediction. A state's shares are as the DFT code divides it among the atoms, and another division would give other shares.", "zero_of_the_shifts": "The blank only adds HfO₂ to HfO₂, which should shift nothing, yet its vacuum step lies 0.26 ± 0.05 V from that of the stack with no layer, for an unknown cause. So the zero of these shifts is unsure by about that much, and those from the blank were mostly more negative than the measured ones.", "threshold_shift_of_all_cells_V": {"mean": -0.305, "standard_error": 0.086, "cells": 127, "mean_from_the_stack_with_no_layer": -0.042}, "r2SCAN": {"vacuum_step_hafnia_less_silica_eV": -0.68, "slab_gap_eV": 4.34, "highest_filled_state_shares": {"O": 0.94, "Si": 0.0, "Hf": 0.04, "Mg": 0.02, "Ge": 0.0}, "lowest_empty_state_shares": {"O": 0.61, "Si": 0.12, "Hf": 0.04, "Mg": 0.17, "Ge": 0.06}, "threshold_shift_V": -0.054, "largest_force_left_eV_per_angstrom": 0.087, "dopants": {"Ge": {"effective_coordination_number": 3.92, "oxygen_bond_angstrom": 1.749, "share_of_its_oxygens_on_Si": 0.29, "share_of_its_oxygens_on_Hf": 0.43}, "Mg": {"effective_coordination_number": 3.64, "oxygen_bond_angstrom": 1.991, "share_of_its_oxygens_on_Si": 0.53, "share_of_its_oxygens_on_Hf": 0.33}}, "Si_O_Si_bridges": 42, "oxygens_on_one_Si": 12, "O_O_bonds": 0}, "structure_from_the_learned_potentials": {"cell_angstrom": [10.5, 10.5, 28.0], "elements": "O O Si O O O O O O O Si O O O Si Si O O Si Si O O Si Si O O Si O Si Si O Si Si Si Si Si O Si Si O Si O Si O O O O O Si O O O O O O Si O O O O O O O Si O O Si O O O O O O Hf Hf Hf O O O Hf O O O O O Hf O O O Hf Hf Hf O O O Hf O O O O O Hf O O O O O O O Hf O O O O Hf O Hf O O Hf Hf O O O Hf O O O O O Hf O Hf Hf Hf Hf O Hf O O O Hf O Hf Mg Mg O Mg O O Ge Mg O O O O Mg O Mg O O Ge", "tags": "101000101101001011110110100000111000111111111010111100001000001000010111221122212111221111121222212112122121221211111212211122222221111211122221111111111111111111", "positions_angstrom": [[8.62, 9.045, 9.825], [10.096, 2.97, 5.934], [1.221, 9.809, 11.058], [10.276, 7.886, 8.057], [8.275, 9.634, 7.413], [0.673, 5.413, 7.175], [7.841, 4.873, 13.116], [6.567, 9.819, 5.268], [1.12, 6.337, 9.616], [9.357, 1.254, 9.931], [7.968, 6.648, 6.283], [0.588, 4.474, 13.864], [10.433, 0.871, 7.478], [6.603, 4.826, 8.275], [7.328, 5.85, 11.886], [10.237, 1.318, 5.923], [3.286, 4.121, 15.436], [6.9, 9.791, 17.037], [7.507, 9.576, 15.511], [2.322, 5.516, 10.303], [8.426, 7.992, 5.427], [3.564, 2.61, 10.834], [9.563, 1.795, 15.553], [3.906, 7.888, 7.833], [3.571, 6.448, 10.708], [9.047, 0.356, 5.299], [1.273, 0.52, 8.309], [5.052, 3.951, 6.453], [8.095, 9.594, 5.801], [8.754, 8.41, 8.365], [6.099, 4.955, 11.071], [3.608, 8.062, 10.857], [3.05, 2.85, 9.347], [2.573, 0.771, 5.769], [4.541, 2.48, 6.904], [5.128, 10.182, 5.934], [2.056, 8.445, 11.308], [3.126, 1.671, 12.064], [8.886, 10.379, 10.733], [7.193, 7.346, 12.267], [7.124, 4.689, 9.808], [4.517, 8.536, 12.109], [0.941, 3.806, 12.465], [2.73, 4.408, 9.185], [1.859, 4.866, 11.673], [2.347, 10.496, 7.205], [6.813, 2.182, 13.568], [4.578, 6.407, 7.684], [9.396, 2.898, 9.885], [7.748, 3.163, 10.11], [8.27, 5.671, 10.466], [6.425, 9.826, 14.341], [7.896, 7.128, 7.852], [5.435, 1.147, 6.616], [3.135, 2.264, 6.108], [9.962, 4.317, 6.896], [7.48, 0.122, 11.514], [4.354, 2.448, 8.51], [2.32, 7.533, 7.594], [6.473, 6.124, 5.925], [8.878, 5.3, 6.172], [1.109, 0.936, 5.088], [4.041, 8.552, 9.346], [0.96, 6.769, 8.069], [9.624, 3.639, 8.343], [4.681, 8.892, 6.819], [5.628, 5.337, 7.076], [1.779, 1.929, 8.968], [3.78, 10.468, 5.01], [10.209, 9.954, 11.635], [10.347, 3.315, 11.214], [1.088, 9.931, 9.445], [5.711, 5.7, 20.98], [6.966, 2.198, 22.561], [8.408, 3.99, 17.644], [5.902, 2.219, 18.912], [8.434, 5.702, 21.166], [5.711, 2.198, 20.979], [5.674, 0.449, 22.936], [3.047, 7.573, 17.28], [5.672, 7.455, 22.935], [1.994, 2.308, 17.141], [9.568, 9.231, 17.61], [8.551, 0.454, 15.604], [0.419, 3.95, 22.927], [9.55, 7.45, 21.454], [3.566, 0.829, 15.415], [7.337, 5.668, 17.272], [9.792, 7.33, 19.285], [3.285, 0.451, 17.389], [8.424, 0.466, 17.906], [6.968, 9.197, 22.561], [1.779, 7.456, 18.914], [3.186, 2.201, 21.175], [5.714, 9.195, 20.978], [9.548, 3.95, 21.453], [0.42, 0.45, 22.928], [8.712, 3.239, 15.373], [8.436, 9.199, 21.167], [7.365, 2.2, 17.498], [7.069, 7.61, 18.78], [4.298, 7.453, 21.465], [1.816, 0.495, 18.973], [8.115, 7.448, 22.984], [2.86, 3.95, 22.987], [4.548, 7.408, 19.251], [5.672, 3.952, 22.936], [1.801, 3.908, 19.152], [8.113, 3.95, 22.98], [1.71, 9.199, 22.561], [9.75, 3.893, 19.209], [0.418, 7.45, 22.928], [4.613, 5.684, 17.112], [1.918, 9.283, 17.172], [5.917, 5.793, 18.817], [4.517, 2.261, 17.488], [0.723, 2.179, 18.834], [0.462, 5.694, 20.971], [9.832, 5.663, 17.251], [1.712, 5.698, 22.56], [6.967, 5.7, 22.561], [2.704, 7.21, 15.302], [4.51, 0.416, 19.247], [7.022, 0.393, 19.3], [9.549, 0.451, 21.455], [3.183, 9.203, 21.175], [2.859, 0.451, 22.99], [3.184, 5.702, 21.174], [0.458, 2.198, 20.973], [8.115, 0.449, 22.983], [4.3, 0.451, 21.466], [9.83, 0.556, 19.374], [8.614, 7.333, 17.461], [0.676, 9.221, 18.828], [5.755, 9.217, 18.819], [4.3, 3.952, 21.464], [5.051, 6.213, 14.123], [3.224, 3.901, 17.687], [4.528, 4.083, 19.297], [0.46, 9.195, 20.973], [8.432, 2.199, 21.167], [1.712, 2.2, 22.559], [2.858, 7.45, 22.988], [0.657, 5.698, 18.833], [1.675, 5.468, 15.202], [6.406, 1.784, 11.741], [7.022, 4.033, 19.132], [5.266, 0.999, 14.444], [1.986, 5.577, 17.236], [4.562, 1.245, 12.632], [4.793, 5.114, 15.371], [2.162, 2.211, 15.022], [4.412, 9.135, 17.279], [2.201, 0.451, 11.605], [6.133, 3.984, 15.451], [8.209, 8.14, 15.602], [3.892, 7.676, 13.829], [9.84, 2.018, 17.206], [6.474, 9.054, 12.453], [2.089, 2.61, 12.937], [0.347, 1.598, 14.724], [7.37, 3.653, 14.25]]}, "structure_after_r2SCAN": {"cell_angstrom": [10.5, 10.5, 28.0], "elements": "O O Si O O O O O O O Si O O O Si Si O O Si Si O O Si Si O O Si O Si Si O Si Si Si Si Si O Si Si O Si O Si O O O O O Si O O O O O O Si O O O O O O O Si O O Si O O O O O O Hf Hf Hf O O O Hf O O O O O Hf O O O Hf Hf Hf O O O Hf O O O O O Hf O O O O O O O Hf O O O O Hf O Hf O O Hf Hf O O O Hf O O O O O Hf O Hf Hf Hf Hf O Hf O O O Hf O Hf Mg Mg O Mg O O Ge Mg O O O O Mg O Mg O O Ge", "tags": "101000101101001011110110100000111000111111111010111100001000001000010111221122212111221111121222212112122121221211111212211122222221111211122221111111111111111111", "positions_angstrom": [[8.567, 9.031, 9.819], [10.096, 2.97, 5.934], [1.113, 9.785, 11.022], [10.276, 7.886, 8.057], [8.275, 9.634, 7.413], [0.673, 5.413, 7.175], [7.669, 5.043, 13.092], [6.567, 9.819, 5.268], [1.079, 6.316, 9.607], [9.281, 1.236, 9.873], [7.968, 6.648, 6.283], [0.399, 4.448, 13.732], [10.433, 0.871, 7.478], [6.603, 4.826, 8.275], [7.181, 5.947, 11.81], [10.237, 1.318, 5.923], [2.967, 4.22, 15.213], [6.556, 9.83, 16.801], [7.195, 9.633, 15.291], [2.291, 5.5, 10.275], [8.426, 7.992, 5.427], [3.512, 2.631, 10.818], [9.221, 1.854, 15.325], [3.906, 7.888, 7.833], [3.516, 6.46, 10.67], [9.047, 0.356, 5.299], [1.273, 0.52, 8.309], [5.052, 3.951, 6.453], [8.095, 9.594, 5.801], [8.754, 8.41, 8.365], [6.005, 4.977, 11.01], [3.496, 8.07, 10.82], [3.036, 2.863, 9.323], [2.573, 0.771, 5.769], [4.541, 2.48, 6.904], [5.128, 10.182, 5.934], [1.93, 8.41, 11.256], [3.012, 1.648, 11.995], [8.801, 10.386, 10.7], [7.009, 7.456, 12.095], [7.083, 4.694, 9.807], [4.369, 8.621, 12.044], [0.824, 3.789, 12.357], [2.724, 4.419, 9.137], [1.811, 4.83, 11.624], [2.347, 10.496, 7.205], [6.599, 2.277, 13.396], [4.578, 6.407, 7.684], [9.324, 2.873, 9.83], [7.692, 3.168, 10.072], [8.192, 5.707, 10.456], [6.074, 9.873, 14.163], [7.896, 7.128, 7.852], [5.435, 1.147, 6.616], [3.135, 2.264, 6.108], [9.962, 4.317, 6.896], [7.377, 0.157, 11.429], [4.354, 2.448, 8.51], [2.32, 7.533, 7.594], [6.473, 6.124, 5.925], [8.878, 5.3, 6.172], [1.109, 0.936, 5.088], [3.994, 8.573, 9.331], [0.96, 6.769, 8.069], [9.624, 3.639, 8.343], [4.681, 8.892, 6.819], [5.628, 5.337, 7.076], [1.776, 1.93, 8.952], [3.78, 10.468, 5.01], [10.114, 9.961, 11.614], [10.265, 3.31, 11.126], [1.008, 9.918, 9.41], [5.25, 5.808, 20.717], [6.505, 2.306, 22.299], [7.998, 4.098, 17.384], [5.5, 2.32, 18.658], [7.973, 5.81, 20.904], [5.251, 2.306, 20.716], [5.213, 0.557, 22.673], [2.681, 7.676, 17.104], [5.211, 7.563, 22.673], [1.606, 2.411, 16.898], [9.177, 9.327, 17.363], [8.185, 0.532, 15.362], [-0.042, 4.058, 22.665], [9.089, 7.558, 21.192], [3.219, 0.923, 15.198], [6.928, 5.776, 17.029], [9.356, 7.428, 19.03], [2.884, 0.538, 17.156], [8.028, 0.56, 17.671], [6.507, 9.305, 22.299], [1.348, 7.555, 18.688], [2.725, 2.309, 20.913], [5.253, 9.303, 20.715], [9.087, 4.058, 21.191], [-0.041, 0.558, 22.666], [8.403, 3.326, 15.207], [7.975, 9.307, 20.905], [6.983, 2.288, 17.26], [6.643, 7.705, 18.552], [3.837, 7.561, 21.203], [1.401, 0.6, 18.731], [7.654, 7.556, 22.722], [2.399, 4.058, 22.725], [4.102, 7.515, 18.968], [5.211, 4.06, 22.674], [1.385, 4.017, 18.902], [7.652, 4.058, 22.717], [1.25, 9.307, 22.298], [9.325, 3.983, 18.94], [-0.043, 7.558, 22.666], [4.249, 5.761, 16.89], [1.536, 9.373, 16.948], [5.514, 5.892, 18.578], [4.139, 2.37, 17.231], [0.318, 2.282, 18.592], [0.001, 5.802, 20.709], [9.425, 5.773, 17.001], [1.251, 5.806, 22.297], [6.506, 5.808, 22.298], [2.484, 7.317, 15.109], [4.08, 0.512, 18.98], [6.598, 0.49, 19.045], [9.088, 0.559, 21.193], [2.723, 9.311, 20.913], [2.398, 0.559, 22.728], [2.723, 5.81, 20.911], [-0.002, 2.306, 20.711], [7.654, 0.557, 22.72], [3.839, 0.559, 21.204], [9.41, 0.657, 19.132], [8.204, 7.426, 17.23], [0.266, 9.327, 18.584], [5.354, 9.32, 18.568], [3.839, 4.06, 21.202], [4.842, 6.285, 13.946], [2.828, 4.007, 17.445], [4.102, 4.187, 19.052], [-0.0, 9.303, 20.711], [7.971, 2.307, 20.904], [1.252, 2.308, 22.297], [2.397, 7.558, 22.726], [0.244, 5.797, 18.579], [1.424, 5.609, 14.951], [6.229, 1.764, 11.617], [6.602, 4.131, 18.87], [5.006, 1.098, 14.367], [1.605, 5.694, 16.996], [4.439, 1.169, 12.523], [4.483, 5.182, 15.169], [1.797, 2.304, 14.842], [4.046, 9.244, 17.006], [2.11, 0.428, 11.513], [5.8, 4.015, 15.258], [7.888, 8.197, 15.341], [3.819, 7.881, 13.815], [9.486, 2.036, 16.966], [6.282, 9.149, 12.303], [1.938, 2.578, 12.823], [-0.013, 1.664, 14.462], [7.081, 3.763, 14.085]]}, "run_times": ["melt and quench of 2 cells with the learned potential PET-MAD, 64 runs (162 atoms): 1,965 to 5,062 s each on 4 vCPUs (AMD EPYC, Intel Xeon).", "r²SCAN relaxation, 128 runs (162 atoms): 95 to 1,274 s each on 16 vCPUs (AMD EPYC, Intel Xeon).", "HSE06 single point, 3 runs (162 atoms): 422 to 584 s each on 16 vCPUs (AMD EPYC)."]}